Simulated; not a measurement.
{"formula": "IrTe7Br7", "space_group": "P-1", "property": "Mössbauer parameters", "of": {"nucleus": "193Ir"}, "method": {"name": "r²SCAN+rVV10", "program": "dft", "known_error": "These runs use's own PAW data, which differ from the ground state's."}, "notes": ["Spin–orbit coupling is left out, which can move the gradients at and beside Ir and Te. In our tests it moved some heavy elements' by next to nothing, and Bi's in Bi₂Se₃ by over half.", "The remaining notes are on the crystal's structure and ground state.", "With spin–orbit coupling a gap in r²SCAN+rVV10 is usually too narrow, so it needn't be nearer the real one than the gap without."], "caution": "The crystal's structure or ground state is in some doubt; see the notes after the results.", "values": {"sites": {"Ir": {"isomer_shift_mm_per_s": -0.69, "quadrupole_splitting_mm_per_s": -0.57, "Vzz_1e21_V_per_m2": -3.69, "asymmetry": 0.15, "Vzz_axis": "at 26° to its shortest bond (to Te)"}}}, "structure": {"cell": {"a": 9.555, "b": 10.178, "c": 11.763, "alpha": 94.17, "beta": 113.55, "gamma": 112.2}, "sites": [["Ir", "2i", 0.083, 0.1511, 0.1615], ["Te", "2i", 0.0693, 0.7567, 0.7247], ["Te", "2i", 0.0676, 0.3473, 0.0245], ["Te", "2i", 0.0768, 0.9451, 0.2933], ["Te", "2i", 0.2174, 0.0497, 0.0328], ["Te", "2i", 0.2336, 0.2924, 0.8903], ["Te", "2i", 0.251, 0.8412, 0.1909], ["Te", "2i", 0.3869, 0.3401, 0.3456], ["Br", "2i", 0.1134, 0.5356, 0.3208], ["Br", "2i", 0.1442, 0.2693, 0.512], ["Br", "2i", 0.2839, 0.0384, 0.7331], ["Br", "2i", 0.3059, 0.7364, 0.965], ["Br", "2i", 0.3968, 0.6877, 0.7147], ["Br", "2i", 0.4276, 0.5569, 0.2135], ["Br", "2i", 0.4465, 0.1474, 0.4842]], "relaxed_in": "r²SCAN+rVV10", "starting_structure": "a calculated one from the Materials Project"}, "ground_state": {"method": "r²SCAN+rVV10", "program": "dft", "energy_above_hull_meV_per_atom": 4, "magnetic_order": "none"}, "notes_on_the_results": {"notes": ["The parameters are for atoms at rest. Velocities are for the γ ray of 73 keV. The splitting has the sign of eQVzz, for the ground level's tabulated quadrupole moment Q of +751 mb (Stone, IAEA, INDC(NDS)-0833, 2021).", "By Löwdin's projections in the DFT code, Ir's d orbitals hold 8.13 electrons, and dxy + dx²−y² − (dxz + dyz)/2 − dz² is 0.00, with z along the axis of Vzz. These counts move charge from anions to cations, so they compare only between sites with like neighbours, and to about 0.03 electron. A positive imbalance makes Vzz more positive, but uneven p orbitals, which aren't counted, often outweigh it.", "The isomer shift is against Ir metal, from the density at the nucleus by a straight line that is fitted to the measured shifts of 7 sites. So few sites make the known error itself unsure, and five of them are complex ions, which we calculated in salts of our own choice.", "The remaining notes are on the crystal's structure and ground state.", "The ground state's band edges weren't searched for again with spin–orbit coupling, so its gap with that may be too wide.", "In our tests on crystals of molecules, so narrow a gap in r²SCAN+rVV10 was typically 25 to 40% narrower than HSE06's."]}, "run_times": {"this_property": ["r²SCAN+rVV10 single point with electric field gradients (30 atoms, 48 k-points): 30 s on 16 vCPUs (Intel Xeon).", "r²SCAN+rVV10 single point (30 atoms, 48 k-points): 2.1 min on 16 vCPUs (Intel Xeon).", "Together these used 42 vCPU-minutes."]}}